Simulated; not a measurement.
{"material": "TaN on GaN(000-1)", "family": "contacts to nitride semiconductors", "design": {"semiconductor": "GaN", "face": "(000-1)", "contact": "TaN"}, "name": "TaN on GaN(000-1)", "semiconductor": "GaN", "semiconductor_face": "(000-1)", "contact": "TaN", "contact_structure": "rock salt", "contact_space_group": "Fm-3m", "spin": "none, so any magnetic order is left out", "terminating_element": null, "segregated_element": null, "method": "Periodic cells of alternating semiconductor and contact, each with two interfaces and its own orientation of the contact, which takes the strain. The learned potential PET-MAD chose each cell's endings and arrangement. Our DFT code then relaxed all but the semiconductor's middle in r²SCAN (PAW, 480 eV). A barrier joins r²SCAN's Fermi level to the bulk's HSE06 band edges through the electrostatic potential in that middle, with spin–orbit coupling in the valence edge. It is the named face's, and the interface energy is the mean of that face's and the opposite one's. The interface energy is against the bulk semiconductor and a bulk supercell of the strained contact that is free to distort, at the chemical potentials given, which are in the middle of any range that is left free, and against the pure element for any added atoms. That supercell has the area in which the cell was searched, and is at least 8 Å thick. The interface energy with no reservoir has each cell at the potentials that favour it least, of those that the two crystals allow. A relaxation has settled once its forces are under 0.12 eV/Å and the next step promises under 0.03 eV, or once they are under 0.35 eV/Å and two steps have gained under 0.03 eV.", "check_against_measurements": {"summary": "This method failed its comparison with measurements on such contacts. Against published electron barriers of 13 contacts on GaN and AlN, it was 1.16 eV off (root mean square), though studies of n-type and p-type layers differ by more than that among themselves. Within one study, the difference between two contacts was 1.00 eV off, which is worse than the 0.42 eV of predicting none. AlGaN₂, BN, most compounds and interface energies are unchecked. That comparison came before the search was made to favour stoichiometric faces, and a rerun of most of its cases was still worse than predicting none. The calculated gaps of GaN and AlN are 3.15 and 5.61 eV, against a measured 3.43 (Liu et al., MRS Proceedings) and 6.02 (Physical Review B 82, 075208, 2010). So these values are this method's, and aren't known to be a real contact's.", "properties": {}}, "notes": ["on this polar face the barrier is rough, as the potential's slope in the semiconductor's middle is followed in a straight line to the face", "every interface is clean and at 0 K; the search lets the outer 3 to 4 Å of each crystal mix, which for a reactive metal can take up most or all of the contact, as that may be only 11 Å thick", "the search is short and can miss the lowest arrangement, and the barriers have no image lowering or band bending", "the k-mesh is shifted to leave out the zone's centre, so states at a band's very edge aren't sampled; a negative barrier means that the Fermi level lies in the band, and its size is rough", "VASP supplied the band edges' small steps from the k-mesh to the true extrema, and the spin–orbit shift", "the search could add or remove outer atoms, so the element that meets the contact needn't be the one that usually ends this face"], "caution": "Some of these results are doubtful; see the notes after them.", "electron_barrier_eV": 0.66, "hole_barrier_eV": 2.49, "hse06_band_gap_eV": 3.15, "interface_energy_J_per_m2": -0.2, "interface_energy_with_no_reservoir_J_per_m2": 0.43, "values_are": "means over the cells", "cells_without_a_result": 0, "barrier_standard_error_eV": 0.19, "barrier_standard_error_is": "from the 0.27 eV by which such a contact's cells usually scatter", "chemical_potentials_against_the_elements_eV": {"Ga": -0.65, "N": -0.65, "Ta": -1.27}, "cells": [{"contact_face": "(111)", "contact_strains_percent": [2.6, 2.6], "area_angstrom2": 26.4, "formula": "Ga22N42Ta17", "electron_barrier_eV": 0.53, "hole_barrier_eV": 2.62, "interface_energy_J_per_m2": -0.33, "rough_electron_barrier_at_the_opposite_face_eV": 0.63, "k_mesh": [6, 6, 1], "largest_force_eV_per_angstrom": 0.137, "relaxation_settled": true, "thickest_mixed_layer_angstrom": 0.4, "contact_atoms": 32, "contact_atoms_over_3.6_angstrom_from_the_semiconductors": 18, "structure_from_the_learned_potential": {"lattice_angstrom": [[4.783, 2.761, 0.0], [-4.783, 2.761, 0.0], [-3.284, 0.056, 35.184]], "species": ["Ta", "Ta", "Ta", "N", "N", "N", "Ta", "Ta", "Ta", "N", "N", "N", "Ga", "Ga", "Ga", "N", "N", "N", "Ga", "Ga", "Ga", "N", "N", "N", "Ga", "Ga", "Ga", "N", "N", "N", "Ga", "Ga", "Ga", "N", "N", "N", "Ga", "Ga", "Ga", "N", "N", "N", "Ga", "Ga", "Ga", "N", "N", "N", "Ga", "Ga", "Ga", "N", "N", "N", "Ga", "N", "N", "N", "Ta", "Ta", "N", "N", "N", "Ta", "Ta", "Ta", "N", "N", "N", "Ta", "Ta", "Ta", "N", "N", "N", "Ta", "Ta", "Ta", "N", "N", "N"], "cartesian_positions_angstrom": [[-1.617, 1.044, -13.505], [-0.105, 3.602, -13.471], [-3.036, 3.622, -13.504], [1.481, 4.59, -12.333], [3.235, 1.958, -12.328], [0.077, 1.724, -12.348], [-1.594, 2.759, -11.18], [1.599, 2.755, -11.122], [4.783, 2.745, -10.974], [0.011, 3.681, -10.03], [1.582, 0.918, -10.036], [3.194, 3.665, -10.037], [1.6, 0.919, -8.077], [-0.001, 3.672, -8.072], [-1.597, 0.922, -8.077], [0.0, -0.003, -7.47], [-1.595, 2.757, -7.468], [1.595, 2.758, -7.469], [-1.594, 2.76, -5.498], [0.001, 0.0, -5.502], [1.595, 2.76, -5.5], [-3.188, 3.68, -4.881], [3.188, 3.68, -4.881], [0.0, 3.681, -4.882], [-3.188, 3.682, -2.917], [3.188, 3.682, -2.917], [0.0, 3.682, -2.917], [-1.594, 2.761, -2.277], [0.0, 0.0, -2.277], [1.594, 2.761, -2.277], [-1.594, 2.761, -0.32], [0.0, 0.0, -0.32], [1.594, 2.761, -0.32], [-3.188, 3.682, 0.32], [3.188, 3.682, 0.32], [0.0, 3.682, 0.32], [-3.188, 3.682, 2.277], [3.188, 3.682, 2.277], [0.0, 3.682, 2.277], [-1.594, 2.761, 2.917], [0.0, 0.0, 2.917], [1.594, 2.761, 2.917], [-1.593, 2.764, 4.858], [0.0, 0.003, 4.861], [1.596, 2.765, 4.863], [-3.192, 3.689, 5.51], [3.186, 3.68, 5.512], [0.006, 3.684, 5.512], [-3.139, 3.619, 7.441], [-1.563, 1.0, 7.444], [-0.081, 3.672, 7.443], [-0.0, 5.524, 8.071], [-1.596, 2.765, 8.132], [1.596, 2.764, 8.15], [-4.782, 2.763, 9.97], [0.012, 1.795, 10.637], [-3.233, 1.858, 10.637], [-1.556, 4.637, 10.64], [1.596, 2.763, 10.109], [-1.593, 2.764, 11.121], [1.624, 2.742, 13.22], [-1.565, 2.741, 13.105], [0.031, -0.023, 13.272], [0.105, 3.686, 14.166], [3.214, 3.579, 14.116], [1.562, 0.93, 14.286], [-3.105, 1.763, 15.458], [-1.466, 4.603, 15.484], [-0.142, 1.882, 15.479], [1.609, 2.647, 16.578], [-1.68, 2.81, 16.771], [-4.618, 2.813, 16.653], [-3.32, 3.843, 18.068], [-1.586, 0.792, 17.877], [0.091, 3.73, 17.881], [-3.09, 1.929, 19.08], [-1.587, 4.487, 19.149], [-0.203, 1.971, 19.172], [1.54, 2.813, 20.394], [-1.73, 2.804, 20.562], [-4.798, 2.802, 20.241]]}, "structure_relaxed_in_r2scan": {"lattice_angstrom": [[4.783, 2.761, 0.0], [-4.783, 2.761, 0.0], [-3.206, 0.002, 35.208]], "species": ["Ta", "Ta", "Ta", "N", "N", "N", "Ta", "Ta", "Ta", "N", "N", "N", "Ga", "Ga", "Ga", "N", "N", "N", "Ga", "Ga", "Ga", "N", "N", "N", "Ga", "Ga", "Ga", "N", "N", "N", "Ga", "Ga", "Ga", "N", "N", "N", "Ga", "Ga", "Ga", "N", "N", "N", "Ga", "Ga", "Ga", "N", "N", "N", "Ga", "Ga", "Ga", "N", "N", "N", "Ga", "N", "N", "N", "Ta", "Ta", "N", "N", "N", "Ta", "Ta", "Ta", "N", "N", "N", "Ta", "Ta", "Ta", "N", "N", "N", "Ta", "Ta", "Ta", "N", "N", "N"], "cartesian_positions_angstrom": [[-1.637, 1.068, -13.523], [-0.193, 3.589, -13.554], [-3.088, 3.588, -13.503], [1.409, 4.544, -12.36], [3.221, 1.952, -12.342], [0.08, 1.762, -12.343], [-1.645, 2.727, -11.206], [1.64, 2.798, -11.142], [4.838, 2.74, -11.0], [0.003, 3.692, -10.045], [1.565, 0.935, -10.023], [3.201, 3.648, -10.028], [1.598, 0.925, -8.085], [-0.004, 3.674, -8.103], [-1.594, 0.923, -8.091], [0.001, -0.004, -7.46], [-1.594, 2.761, -7.459], [1.593, 2.765, -7.459], [-1.594, 2.761, -5.505], [-0.0, -0.001, -5.508], [1.593, 2.762, -5.506], [-3.188, 3.682, -4.87], [3.188, 3.682, -4.87], [-0.001, 3.682, -4.869], [-3.188, 3.682, -2.917], [3.188, 3.682, -2.917], [0.0, 3.682, -2.917], [-1.594, 2.761, -2.277], [0.0, 0.0, -2.277], [1.594, 2.761, -2.277], [-1.594, 2.761, -0.32], [0.0, 0.0, -0.32], [1.594, 2.761, -0.32], [-3.188, 3.682, 0.32], [3.188, 3.682, 0.32], [0.0, 3.682, 0.32], [-3.188, 3.682, 2.277], [3.188, 3.682, 2.277], [0.0, 3.682, 2.277], [-1.594, 2.761, 2.917], [0.0, 0.0, 2.917], [1.594, 2.761, 2.917], [-1.596, 2.761, 4.874], [0.0, -0.001, 4.87], [1.595, 2.762, 4.863], [-3.195, 3.693, 5.506], [3.184, 3.672, 5.506], [0.01, 3.68, 5.506], [-3.143, 3.635, 7.458], [-1.577, 0.983, 7.458], [-0.063, 3.666, 7.458], [-0.0, 5.523, 8.062], [-1.594, 2.761, 8.092], [1.593, 2.761, 8.177], [-4.781, 2.76, 9.971], [-0.007, 1.796, 10.612], [-3.224, 1.866, 10.613], [-1.552, 4.614, 10.601], [1.595, 2.76, 10.166], [-1.597, 2.763, 11.154], [1.695, 2.746, 13.13], [-1.542, 2.71, 13.096], [0.042, -0.121, 13.212], [0.199, 3.516, 14.09], [3.389, 3.561, 14.059], [1.545, 0.937, 14.353], [-3.165, 1.732, 15.468], [-1.514, 4.623, 15.502], [-0.222, 1.912, 15.443], [1.511, 2.633, 16.557], [-1.686, 2.766, 16.841], [-4.692, 2.872, 16.627], [-3.262, 3.804, 18.038], [-1.638, 0.742, 17.864], [0.079, 3.785, 17.873], [-3.064, 1.888, 19.108], [-1.588, 4.486, 19.225], [-0.194, 1.963, 19.09], [1.537, 2.78, 20.405], [-1.646, 2.72, 20.576], [-4.786, 2.8, 20.218]]}}, {"contact_face": "(111)", "contact_strains_percent": [2.6, 2.6], "area_angstrom2": 61.6, "formula": "Ga63N112Ta41", "electron_barrier_eV": 0.79, "hole_barrier_eV": 2.36, "interface_energy_J_per_m2": -0.07, "rough_electron_barrier_at_the_opposite_face_eV": 0.68, "k_mesh": [4, 4, 1], "largest_force_eV_per_angstrom": 0.16, "relaxation_settled": false, "thickest_mixed_layer_angstrom": 0.0, "contact_atoms": 83, "contact_atoms_over_3.6_angstrom_from_the_semiconductors": 61, "structure_from_the_learned_potential": {"lattice_angstrom": [[6.377, 5.523, 0.0], [-7.971, 2.761, 0.0], [1.511, -2.842, 40.626]], "species": ["Ta", "Ta", "Ta", "Ta", "Ta", "Ta", "Ta", "N", "N", "N", "N", "N", "N", "N", "Ta", "Ta", "Ta", "Ta", "Ta", "N", "N", "N", "N", "N", "N", "N", "Ga", "Ga", "Ga", "Ga", "Ga", "Ga", "Ga", "N", "N", "N", "N", "N", "N", "N", "Ga", "Ga", "Ga", "Ga", "Ga", "Ga", "Ga", "N", "N", "N", "N", "N", "N", "N", "Ga", "Ga", "Ga", "Ga", "Ga", "Ga", "Ga", "N", "N", "N", "N", "N", "N", "N", "Ga", "Ga", "Ga", "Ga", "Ga", "Ga", "Ga", "N", "N", "N", "N", "N", "N", "N", "Ga", "Ga", "Ga", "Ga", "Ga", "Ga", "Ga", "N", "N", "N", "N", "N", "N", "N", "Ga", "Ga", "Ga", "Ga", "Ga", "Ga", "Ga", "N", "N", "N", "N", "N", "N", "N", "Ga", "Ga", "Ga", "Ga", "Ga", "Ga", "Ga", "N", "N", "N", "N", "N", "N", "N", "Ga", "Ga", "Ga", "Ga", "Ga", "Ga", "Ga", "N", "N", "N", "N", "N", "N", "N", "Ga", "Ga", "Ga", "Ga", "Ga", "Ga", "Ga", "N", "N", "N", "N", "N", "N", "N", "Ta", "Ta", "Ta", "N", "N", "N", "N", "N", "N", "N", "Ta", "Ta", "Ta", "Ta", "Ta", "N", "N", "N", "N", "N", "N", "N", "Ta", "Ta", "Ta", "Ta", "Ta", "Ta", "Ta", "N", "N", "N", "N", "N", "N", "N", "Ta", "Ta", "Ta", "Ta", "Ta", "Ta", "Ta", "N", "N", "N", "N", "N", "N", "N", "Ta", "Ta", "Ta", "Ta", "Ta", "Ta", "Ta", "N", "N", "N", "N", "N", "N", "N"], "cartesian_positions_angstrom": [[-1.615, 2.772, -16.376], [1.899, 7.196, -16.242], [0.768, 0.831, -16.255], [-1.138, 5.791, -16.237], [1.284, 4.039, -16.25], [4.428, 5.145, -16.248], [-4.161, 4.618, -16.233], [-0.017, 7.373, -15.244], [-3.005, 6.107, -15.09], [-3.322, 3.126, -15.053], [1.969, 2.287, -15.109], [2.565, 5.42, -15.106], [-0.436, 4.073, -15.071], [-1.057, 1.105, -15.072], [0.254, 2.124, -13.626], [-3.076, 1.466, -13.652], [-1.978, 4.675, -13.636], [3.202, 3.677, -13.512], [-0.004, 7.357, -13.3], [-1.592, 2.758, -12.759], [-4.597, 2.17, -12.623], [0.406, 0.448, -12.619], [-0.605, 5.644, -12.62], [1.576, 3.132, -12.561], [-3.51, 5.312, -12.546], [3.528, 5.343, -12.56], [-1.594, 2.758, -10.737], [-4.734, 2.713, -10.674], [0.016, 0.058, -10.667], [1.61, 2.8, -10.644], [-0.059, 5.5, -10.672], [-3.23, 5.51, -10.634], [3.22, 5.486, -10.643], [-6.319, 3.691, -10.074], [-1.632, 6.48, -10.07], [1.58, 6.383, -10.074], [-3.172, 3.654, -10.06], [-1.583, 0.941, -10.062], [-0.026, 3.674, -10.062], [3.188, 3.678, -9.982], [-6.357, 3.683, -8.093], [-3.181, 3.666, -8.086], [-1.606, 6.454, -8.091], [-1.588, 0.929, -8.087], [1.589, 6.421, -8.094], [-0.012, 3.678, -8.088], [3.188, 3.679, -8.046], [-0.012, 5.521, -7.475], [0.009, 0.007, -7.476], [-4.778, 2.745, -7.475], [3.194, 5.528, -7.461], [1.583, 2.758, -7.462], [-3.184, 5.509, -7.462], [-1.594, 2.758, -7.457], [-4.781, 2.758, -5.507], [-3.185, 5.518, -5.5], [-1.593, 2.76, -5.498], [-0.002, 5.522, -5.507], [0.003, 0.001, -5.507], [1.591, 2.76, -5.5], [3.191, 5.526, -5.5], [-6.375, 3.679, -4.877], [3.189, 3.681, -4.879], [-3.189, 3.678, -4.875], [-1.594, 6.444, -4.877], [-1.591, 0.92, -4.875], [-0.002, 3.682, -4.875], [1.592, 6.441, -4.877], [-6.377, 3.682, -2.917], [3.188, 3.682, -2.917], [-3.188, 3.682, -2.917], [-1.594, 6.443, -2.917], [-1.594, 0.92, -2.917], [0.0, 3.682, -2.917], [1.594, 6.443, -2.917], [-4.783, 2.761, -2.277], [-3.188, 5.522, -2.277], [-1.594, 2.761, -2.277], [0.0, 5.522, -2.277], [0.0, 0.0, -2.277], [1.594, 2.761, -2.277], [3.188, 5.522, -2.277], [-4.783, 2.761, -0.32], [-3.188, 5.522, -0.32], [-1.594, 2.761, -0.32], [0.0, 5.522, -0.32], [0.0, 0.0, -0.32], [1.594, 2.761, -0.32], [3.188, 5.522, -0.32], [-6.377, 3.682, 0.32], [3.188, 3.682, 0.32], [-3.188, 3.682, 0.32], [-1.594, 6.443, 0.32], [-1.594, 0.92, 0.32], [0.0, 3.682, 0.32], [1.594, 6.443, 0.32], [-6.377, 3.682, 2.277], [3.188, 3.682, 2.277], [-3.188, 3.682, 2.277], [-1.594, 6.443, 2.277], [-1.594, 0.92, 2.277], [0.0, 3.682, 2.277], [1.594, 6.443, 2.277], [-4.783, 2.761, 2.917], [-3.188, 5.522, 2.917], [-1.594, 2.761, 2.917], [0.0, 5.522, 2.917], [0.0, 0.0, 2.917], [1.594, 2.761, 2.917], [3.188, 5.522, 2.917], [-4.779, 2.762, 4.861], [-3.191, 5.53, 4.858], [-1.588, 2.764, 4.862], [0.009, 5.511, 4.865], [-0.007, 0.015, 4.859], [1.591, 2.769, 4.868], [3.189, 5.523, 4.861], [-6.378, 3.682, 5.499], [3.187, 3.687, 5.524], [-3.18, 3.688, 5.5], [-1.586, 6.453, 5.472], [-1.61, 0.926, 5.533], [-0.005, 3.672, 5.546], [1.601, 6.442, 5.514], [-1.558, 6.466, 7.385], [-3.146, 3.686, 7.428], [-6.373, 3.705, 7.429], [1.601, 6.435, 7.45], [3.175, 3.677, 7.471], [-1.652, 0.943, 7.48], [-0.012, 3.645, 7.515], [-3.133, 5.549, 8.042], [-4.76, 2.783, 8.043], [-0.027, 0.02, 8.052], [-0.002, 5.534, 8.065], [1.611, 2.737, 8.134], [3.158, 5.501, 8.189], [-1.637, 2.748, 8.212], [-3.042, 5.624, 9.921], [-4.688, 2.839, 9.932], [6.302, 5.591, 9.932], [0.043, 5.409, 9.987], [1.571, 2.712, 10.124], [3.055, 5.447, 10.143], [-1.601, 2.831, 10.245], [0.029, 3.66, 10.625], [-6.388, 3.56, 10.686], [3.29, 3.518, 10.72], [1.513, 6.565, 10.72], [-1.427, 6.552, 10.762], [-3.251, 3.87, 10.815], [-1.674, 0.838, 10.816], [-0.006, 7.442, 11.98], [-4.016, 4.983, 12.45], [4.536, 5.808, 12.77], [3.305, 4.279, 13.243], [-5.2, 3.641, 13.281], [-1.568, 8.146, 13.315], [-2.356, 5.05, 13.449], [0.696, 6.238, 13.492], [-2.584, 1.839, 13.535], [0.402, 3.109, 13.618], [1.631, 4.519, 14.215], [-1.51, 3.282, 14.611], [1.07, 1.456, 14.534], [-1.302, 6.304, 14.557], [-4.386, 2.141, 14.652], [-6.385, 2.38, 15.716], [2.098, 2.893, 15.792], [-0.311, 4.862, 15.783], [-0.699, 1.58, 15.744], [2.542, 5.93, 15.826], [-3.358, 3.613, 15.732], [-2.833, 6.745, 15.882], [-2.222, 4.906, 16.914], [0.209, 3.127, 17.019], [0.768, 6.374, 17.029], [-5.136, 3.797, 16.894], [3.354, 4.233, 16.909], [-2.516, 1.924, 16.922], [-1.712, 8.235, 17.034], [-4.008, 5.219, 18.253], [-1.573, 3.37, 18.374], [-1.104, 6.367, 18.219], [1.137, 1.541, 18.192], [1.441, 4.572, 18.09], [-4.327, 2.178, 18.294], [4.312, 5.744, 18.158], [-0.23, 4.759, 19.492], [2.167, 3.007, 19.459], [2.529, 5.853, 19.47], [-3.326, 3.596, 19.633], [-2.893, 6.836, 19.324], [-0.766, 1.541, 19.298], [-6.335, 2.454, 19.264], [-2.125, 5.212, 20.626], [0.251, 2.931, 20.684], [0.739, 6.421, 20.681], [-5.308, 3.898, 20.608], [3.464, 4.259, 20.768], [-2.531, 1.756, 20.642], [-1.702, 8.194, 20.712], [1.474, 4.54, 21.748], [-3.974, 5.16, 21.927], [4.436, 5.719, 22.074], [-1.604, 3.424, 21.9], [-1.001, 6.46, 22.045], [1.055, 1.4, 22.052], [-4.331, 2.287, 21.9], [-0.235, 4.66, 23.105], [2.218, 2.97, 23.102], [2.476, 5.976, 23.077], [-3.272, 3.596, 23.302], [-2.87, 6.66, 23.114], [-0.852, 1.738, 23.111], [-6.16, 2.432, 23.108]]}, "structure_relaxed_in_r2scan": {"lattice_angstrom": [[6.377, 5.523, 0.0], [-7.971, 2.761, 0.0], [1.593, -2.894, 40.61]], "species": ["Ta", "Ta", "Ta", "Ta", "Ta", "Ta", "Ta", "N", "N", "N", "N", "N", "N", "N", "Ta", "Ta", "Ta", "Ta", "Ta", "N", "N", "N", "N", "N", "N", "N", "Ga", "Ga", "Ga", "Ga", "Ga", "Ga", "Ga", "N", "N", "N", "N", "N", "N", "N", "Ga", "Ga", "Ga", "Ga", "Ga", "Ga", "Ga", "N", "N", "N", "N", "N", "N", "N", "Ga", "Ga", "Ga", "Ga", "Ga", "Ga", "Ga", "N", "N", "N", "N", "N", "N", "N", "Ga", "Ga", "Ga", "Ga", "Ga", "Ga", "Ga", "N", "N", "N", "N", "N", "N", "N", "Ga", "Ga", "Ga", "Ga", "Ga", "Ga", "Ga", "N", "N", "N", "N", "N", "N", "N", "Ga", "Ga", "Ga", "Ga", "Ga", "Ga", "Ga", "N", "N", "N", "N", "N", "N", "N", "Ga", "Ga", "Ga", "Ga", "Ga", "Ga", "Ga", "N", "N", "N", "N", "N", "N", "N", "Ga", "Ga", "Ga", "Ga", "Ga", "Ga", "Ga", "N", "N", "N", "N", "N", "N", "N", "Ga", "Ga", "Ga", "Ga", "Ga", "Ga", "Ga", "N", "N", "N", "N", "N", "N", "N", "Ta", "Ta", "Ta", "N", "N", "N", "N", "N", "N", "N", "Ta", "Ta", "Ta", "Ta", "Ta", "N", "N", "N", "N", "N", "N", "N", "Ta", "Ta", "Ta", "Ta", "Ta", "Ta", "Ta", "N", "N", "N", "N", "N", "N", "N", "Ta", "Ta", "Ta", "Ta", "Ta", "Ta", "Ta", "N", "N", "N", "N", "N", "N", "N", "Ta", "Ta", "Ta", "Ta", "Ta", "Ta", "Ta", "N", "N", "N", "N", "N", "N", "N"], "cartesian_positions_angstrom": [[-1.636, 2.732, -16.385], [1.912, 7.119, -16.2], [0.737, 0.751, -16.196], [-1.145, 5.75, -16.313], [1.309, 3.992, -16.295], [4.468, 5.094, -16.165], [-4.23, 4.585, -16.158], [-0.018, 7.298, -15.295], [-3.019, 6.091, -15.089], [-3.321, 3.149, -15.052], [2.015, 2.25, -15.078], [2.565, 5.235, -15.075], [-0.484, 4.043, -15.119], [-1.133, 1.074, -15.021], [0.271, 2.078, -13.69], [-3.058, 1.45, -13.713], [-1.971, 4.648, -13.604], [3.155, 3.71, -13.47], [0.01, 7.361, -13.353], [-1.597, 2.775, -12.746], [-4.6, 2.173, -12.638], [0.412, 0.439, -12.609], [-0.582, 5.646, -12.632], [1.571, 3.112, -12.538], [-3.481, 5.332, -12.546], [3.5, 5.353, -12.519], [-1.595, 2.76, -10.761], [-4.736, 2.71, -10.725], [0.021, 0.065, -10.703], [1.6, 2.802, -10.65], [-0.062, 5.509, -10.706], [-3.231, 5.513, -10.648], [3.219, 5.497, -10.639], [-6.313, 3.692, -10.068], [-1.632, 6.49, -10.069], [1.572, 6.389, -10.066], [-3.178, 3.653, -10.064], [-1.574, 0.949, -10.055], [-0.034, 3.688, -10.058], [3.186, 3.681, -9.972], [-6.356, 3.685, -8.109], [-3.184, 3.666, -8.105], [-1.606, 6.458, -8.108], [-1.584, 0.935, -8.099], [1.587, 6.428, -8.106], [-0.017, 3.685, -8.101], [3.188, 3.681, -8.052], [-0.013, 5.525, -7.469], [0.009, 0.01, -7.47], [-4.778, 2.75, -7.468], [3.195, 5.534, -7.456], [1.58, 2.762, -7.456], [-3.183, 5.51, -7.457], [-1.596, 2.763, -7.45], [-4.782, 2.758, -5.512], [-3.185, 5.519, -5.505], [-1.595, 2.762, -5.502], [-0.003, 5.525, -5.512], [0.003, 0.002, -5.513], [1.588, 2.76, -5.504], [3.19, 5.528, -5.504], [-6.375, 3.681, -4.872], [3.188, 3.682, -4.875], [-3.19, 3.68, -4.87], [-1.594, 6.446, -4.872], [-1.59, 0.921, -4.87], [-0.002, 3.686, -4.87], [1.592, 6.442, -4.872], [-6.377, 3.682, -2.917], [3.188, 3.682, -2.917], [-3.188, 3.682, -2.917], [-1.594, 6.443, -2.917], [-1.594, 0.92, -2.917], [0.0, 3.682, -2.917], [1.594, 6.443, -2.917], [-4.783, 2.761, -2.277], [-3.188, 5.522, -2.277], [-1.594, 2.761, -2.277], [0.0, 5.522, -2.277], [0.0, 0.0, -2.277], [1.594, 2.761, -2.277], [3.188, 5.522, -2.277], [-4.783, 2.761, -0.32], [-3.188, 5.522, -0.32], [-1.594, 2.761, -0.32], [0.0, 5.522, -0.32], [0.0, 0.0, -0.32], [1.594, 2.761, -0.32], [3.188, 5.522, -0.32], [-6.377, 3.682, 0.32], [3.188, 3.682, 0.32], [-3.188, 3.682, 0.32], [-1.594, 6.443, 0.32], [-1.594, 0.92, 0.32], [0.0, 3.682, 0.32], [1.594, 6.443, 0.32], [-6.377, 3.682, 2.277], [3.188, 3.682, 2.277], [-3.188, 3.682, 2.277], [-1.594, 6.443, 2.277], [-1.594, 0.92, 2.277], [0.0, 3.682, 2.277], [1.594, 6.443, 2.277], [-4.783, 2.761, 2.917], [-3.188, 5.522, 2.917], [-1.594, 2.761, 2.917], [0.0, 5.522, 2.917], [0.0, 0.0, 2.917], [1.594, 2.761, 2.917], [3.188, 5.522, 2.917], [-4.777, 2.762, 4.869], [-3.189, 5.531, 4.865], [-1.585, 2.764, 4.87], [0.011, 5.507, 4.874], [-0.006, 0.014, 4.866], [1.592, 2.77, 4.879], [3.192, 5.522, 4.868], [-6.376, 3.684, 5.49], [3.191, 3.688, 5.519], [-3.176, 3.69, 5.491], [-1.582, 6.452, 5.466], [-1.606, 0.928, 5.525], [-0.003, 3.673, 5.548], [1.603, 6.442, 5.504], [-1.556, 6.465, 7.394], [-3.146, 3.688, 7.434], [-6.371, 3.707, 7.434], [1.603, 6.436, 7.456], [3.188, 3.676, 7.481], [-1.644, 0.94, 7.487], [-0.009, 3.653, 7.542], [-3.129, 5.545, 8.034], [-4.759, 2.783, 8.024], [-0.019, 0.022, 8.033], [0.004, 5.54, 8.061], [1.62, 2.744, 8.121], [3.163, 5.503, 8.176], [-1.636, 2.747, 8.198], [-3.015, 5.619, 9.937], [-4.7, 2.842, 9.929], [6.331, 5.576, 9.938], [0.024, 5.444, 10.018], [1.577, 2.71, 10.133], [3.055, 5.454, 10.145], [-1.601, 2.813, 10.27], [0.029, 3.669, 10.592], [-6.384, 3.574, 10.646], [3.303, 3.521, 10.684], [1.518, 6.574, 10.71], [-1.432, 6.565, 10.736], [-3.251, 3.86, 10.792], [-1.661, 0.833, 10.8], [0.05, 7.49, 12.084], [-4.039, 4.955, 12.466], [4.542, 5.686, 12.723], [3.301, 4.152, 13.229], [-5.228, 3.508, 13.194], [-1.563, 8.082, 13.298], [-2.352, 4.985, 13.387], [0.691, 6.15, 13.462], [-2.604, 1.697, 13.463], [0.379, 3.016, 13.605], [1.598, 4.405, 14.183], [-1.59, 3.154, 14.57], [1.054, 1.367, 14.613], [-1.285, 6.191, 14.53], [-4.328, 2.101, 14.596], [-6.352, 2.251, 15.696], [2.152, 2.855, 15.73], [-0.31, 4.697, 15.755], [-0.699, 1.484, 15.725], [2.488, 5.88, 15.78], [-3.4, 3.631, 15.64], [-2.842, 6.731, 15.789], [-2.253, 4.878, 16.827], [0.29, 3.03, 17.009], [0.731, 6.297, 17.073], [-5.11, 3.764, 16.844], [3.438, 4.157, 16.809], [-2.537, 1.878, 16.779], [-1.713, 8.143, 17.049], [-4.009, 5.222, 18.184], [-1.537, 3.252, 18.236], [-1.153, 6.225, 18.191], [1.183, 1.431, 18.162], [1.458, 4.538, 18.122], [-4.308, 2.089, 18.195], [4.276, 5.678, 18.052], [-0.313, 4.611, 19.516], [2.138, 2.949, 19.488], [2.636, 5.794, 19.486], [-3.269, 3.468, 19.585], [-2.892, 6.787, 19.331], [-0.743, 1.355, 19.264], [-6.3, 2.32, 19.208], [-2.181, 5.119, 20.655], [0.29, 2.768, 20.647], [0.782, 6.277, 20.641], [-5.262, 3.823, 20.544], [3.481, 4.142, 20.79], [-2.464, 1.616, 20.652], [-1.638, 8.094, 20.663], [1.467, 4.429, 21.694], [-4.017, 5.036, 21.954], [4.582, 5.53, 22.047], [-1.543, 3.279, 21.728], [-1.012, 6.487, 22.006], [1.041, 1.221, 22.019], [-4.297, 2.245, 21.784], [-0.263, 4.63, 23.049], [2.233, 2.855, 23.092], [2.625, 5.903, 23.076], [-3.115, 3.468, 23.233], [-2.826, 6.448, 23.16], [-0.874, 1.644, 23.109], [-6.025, 2.302, 23.132]]}}], "notes_on_the_results": {"known_limit": "This design's search didn't favour stoichiometric faces.", "notes": ["the relaxation of cell 2 stopped before it had settled, so those values aren't a fully relaxed interface's", "at this strain the contact's ideal crystal is unstable, and distorts in the cell as it does in the bulk; the interface energy is rough, since a thin film needn't distort just as that bulk does, and each 0.03 eV an atom between them is worth about 0.3 J/m², or 31% of a typical 1 J/m²", "a negative interface energy may mean that the two crystals gain by reacting, or may come from where a free chemical potential was put in its range. The barrier is that of the arrangements found, and another search could give a different one", "the search could add or remove atoms at the chemical potentials given, as if from a reservoir, and the interface energy includes what that gained; had the two crystals been their only source, with pure elements left over, the same cells would give 0.43 J/m², or less if those elements reacted in turn"]}, "run_times": ["structure search with the learned potential PET-MAD, 2 runs (81 to 216 atoms): 352 to 1,233 s each on 16 vCPUs (AMD EPYC).", "r²SCAN relaxation in our DFT code, 2 runs (81 to 216 atoms): 279 to 920 s each on 16 vCPUs (AMD EPYC).", "r²SCAN single point in our DFT code (81 atoms): 149 s on 16 vCPUs (AMD EPYC).", "r²SCAN single point in our DFT code (216 atoms): 365 s on 16 vCPUs (AMD EPYC).", "relaxation of the strained bulk contact with the learned potential PET-MAD, 2 runs (2 atoms): 18 to 19 s each on 4 vCPUs (Intel Xeon).", "relaxations of a shaken bulk supercell with the learned potential PET-MAD, 2 runs (24 to 56 atoms): 31 to 46 s each on 16 vCPUs (Intel Xeon).", "r²SCAN relaxation of a bulk supercell of the contact in our DFT code, 2 runs (24 to 56 atoms): 87 to 153 s each on 16 vCPUs (AMD EPYC, Intel Xeon).", "r²SCAN single point of a bulk supercell of the contact in our DFT code, 4 runs (24 to 56 atoms): 45 to 110 s each on 16 vCPUs (AMD EPYC, Intel Xeon).", "r²SCAN single points of the bulk references in our DFT code (2 atoms): 4 s on 16 vCPUs (AMD EPYC)."]}